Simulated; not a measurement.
{"series": "Crystals in Cmcm with 2 Y and 2 X in the primitive cell: Hall coefficients", "what_changes": "the element X, and at times its site or the structure's type", "about": "These values are gathered from the members' own records, and the series may have further members that aren't given here. A pair of members is compared in the methods that have both. The methods disagree on it if two put it in opposite orders, each by more than any stated margin, and it's otherwise too close to tell if one is within that margin. Signs are counted likewise. A percentage is null where the mean size is within the margin. Agreement between methods doesn't show that they're right.", "quantities": [{"quantity": "the mean weak-field Hall coefficient at 295 K, for equal mean free paths, in 1e-10 m³/C", "methods_and_checks": ["Plane-wave PAW DFT, on perfect crystals at zero pressure, some of which may really be disordered, or stable only at another pressure or temperature. The main method is r²SCAN. Every method takes the main one's 0 K lattice. The transport is semiclassical, and the scattering isn't calculated: all states are assumed to have equal paths. The mean is a third of the Hall tensor's trace, and is negative for electrons. Our Hall coefficients missed their lab check, which was fixed beforehand for equal paths. In 15 nonmagnetic compounds at room temperature, two of them silicides and none an aluminide, the main method's differed from the measured ones by a median 59%, with one sign wrong, and 5 of 14 elements' signs were wrong too. For equal times the compounds' differed by 57%, with no sign wrong. With the phonons' own scattering they differed by 39%, with no sign wrong, in the 14 that gave a value. Most of the measurements are of films or were read off figures, and three doubtful ones were left out. Other studies of three of our worst misses, which we looked for only afterwards, differ from those used by up to tenfold and lie nearer to ours, so these figures may overstate our errors up to twofold."], "members": [{"member": "YAl (Cmcm)"}, {"member": "YSi (Cmcm)", "note": "In HSE06 the program warned of a possible lower state, with a gap or unpaired spins, though true metals can get that warning too. None was searched for. In r²SCAN its ρλ differs 7.2-fold between directions, so a polycrystal's Hall coefficient can lie far from this mean.", "r²SCAN": 1.22, "PBEsol": 0.626, "LAK": 1.28, "HSE06": 1.02, "r²SCAN with spin–orbit coupling": 1.25}, {"member": "YGe (Cmcm)", "note": "In HSE06 the program warned of a possible lower state, with a gap or unpaired spins, though true metals can get that warning too. None was searched for. For a field along at least one axis, the Hall coefficient's sign depends on the scattering. In r²SCAN its ρλ differs 8.5-fold between directions, so a polycrystal's Hall coefficient can lie far from this mean.", "r²SCAN": 2.44, "PBEsol": 1.74, "LAK": 2.81, "HSE06": 2.64, "r²SCAN with spin–orbit coupling": 2.5}, {"member": "YPd (Cmcm)", "note": "In HSE06 the program warned of a possible lower state, with a gap or unpaired spins, though true metals can get that warning too. None was searched for. The mean Hall coefficient's sign depends on the scattering: r²SCAN's for equal paths is the opposite of that for equal times and the phonons' own scattering in r²SCAN and RPBE, and so may be wrong. In r²SCAN its bands' parts of the mean Hall coefficient for equal paths nearly cancel, so unequal scattering could change even its sign. In r²SCAN its ρλ differs 2.6-fold between directions, so a polycrystal's Hall coefficient can lie far from this mean.", "r²SCAN": 0.05, "PBEsol": 0.195, "LAK": 0.05, "HSE06": 0.199, "r²SCAN with spin–orbit coupling": 0.175}, {"member": "YAu (Cmcm)", "note": "In HSE06 the program warned of a possible lower state, with a gap or unpaired spins, though true metals can get that warning too. None was searched for. The mean Hall coefficient's sign depends on the scattering: r²SCAN's for equal paths is the opposite of that for the phonons' own scattering in RPBE, and so may be wrong. In r²SCAN its bands' parts of the mean Hall coefficient for equal paths nearly cancel, so unequal scattering could change even its sign.", "r²SCAN": -0.19, "PBEsol": -0.38, "LAK": 0.227, "HSE06": 0.664, "r²SCAN with spin–orbit coupling": 0.211}]}, {"quantity": "the mean weak-field Hall coefficient at 295 K, for equal relaxation times, in 1e-10 m³/C", "methods_and_checks": ["Plane-wave PAW DFT, on perfect crystals at zero pressure, some of which may really be disordered, or stable only at another pressure or temperature. The main method is r²SCAN. Every method takes the main one's 0 K lattice. The transport is semiclassical, and the scattering isn't calculated: all states are assumed to have equal times. The mean is a third of the Hall tensor's trace, and is negative for electrons. Our Hall coefficients missed their lab check, which was fixed beforehand for equal paths. In 15 nonmagnetic compounds at room temperature, two of them silicides and none an aluminide, the main method's differed from the measured ones by a median 59%, with one sign wrong, and 5 of 14 elements' signs were wrong too. For equal times the compounds' differed by 57%, with no sign wrong. With the phonons' own scattering they differed by 39%, with no sign wrong, in the 14 that gave a value. Most of the measurements are of films or were read off figures, and three doubtful ones were left out. Other studies of three of our worst misses, which we looked for only afterwards, differ from those used by up to tenfold and lie nearer to ours, so these figures may overstate our errors up to twofold."], "members": [{"member": "YAl (Cmcm)"}, {"member": "YSi (Cmcm)", "note": "In HSE06 the program warned of a possible lower state, with a gap or unpaired spins, though true metals can get that warning too. None was searched for. In r²SCAN its ρλ differs 7.2-fold between directions, so a polycrystal's Hall coefficient can lie far from this mean.", "r²SCAN": 4.44, "PBEsol": 3.81, "LAK": 4.5, "HSE06": 4.26, "r²SCAN with spin–orbit coupling": 4.44}, {"member": "YGe (Cmcm)", "note": "In HSE06 the program warned of a possible lower state, with a gap or unpaired spins, though true metals can get that warning too. None was searched for. For a field along at least one axis, the Hall coefficient's sign depends on the scattering. In r²SCAN its ρλ differs 8.5-fold between directions, so a polycrystal's Hall coefficient can lie far from this mean.", "r²SCAN": 4.91, "PBEsol": 4.4, "LAK": 5.14, "HSE06": 5.0, "r²SCAN with spin–orbit coupling": 5.01}, {"member": "YPd (Cmcm)", "note": "In HSE06 the program warned of a possible lower state, with a gap or unpaired spins, though true metals can get that warning too. None was searched for. The mean Hall coefficient's sign depends on the scattering: r²SCAN's for equal paths is the opposite of that for equal times and the phonons' own scattering in r²SCAN and RPBE, and so may be wrong. In r²SCAN its bands' parts of the mean Hall coefficient for equal paths nearly cancel, so unequal scattering could change even its sign. In r²SCAN its ρλ differs 2.6-fold between directions, so a polycrystal's Hall coefficient can lie far from this mean.", "r²SCAN": -0.311, "PBEsol": -0.118, "LAK": -0.329, "HSE06": -0.223, "r²SCAN with spin–orbit coupling": -0.303}, {"member": "YAu (Cmcm)", "note": "In HSE06 the program warned of a possible lower state, with a gap or unpaired spins, though true metals can get that warning too. None was searched for. The mean Hall coefficient's sign depends on the scattering: r²SCAN's for equal paths is the opposite of that for the phonons' own scattering in RPBE, and so may be wrong. In r²SCAN its bands' parts of the mean Hall coefficient for equal paths nearly cancel, so unequal scattering could change even its sign.", "r²SCAN": -0.292, "PBEsol": -0.374, "LAK": -0.208, "HSE06": 0.212, "r²SCAN with spin–orbit coupling": -0.211}]}, {"quantity": "the mean weak-field Hall coefficient at 295 K, for the phonons' own scattering, in 1e-10 m³/C", "methods_and_checks": ["Plane-wave PAW DFT, on perfect crystals at zero pressure, some of which may really be disordered, or stable only at another pressure or temperature. The main method is r²SCAN. The linearised Boltzmann equation was solved at 295 K, at each functional's own 0 K lattice and without spin–orbit coupling, with harmonic phonons and their couplings from density-functional perturbation theory. It leaves out thermal expansion, anharmonicity, defects and all other scattering. The mean is a third of the Hall tensor's trace, and is negative for electrons. Our Hall coefficients missed their lab check, which was fixed beforehand for equal paths. In 15 nonmagnetic compounds at room temperature, two of them silicides and none an aluminide, the main method's differed from the measured ones by a median 59%, with one sign wrong, and 5 of 14 elements' signs were wrong too. For equal times the compounds' differed by 57%, with no sign wrong. With the phonons' own scattering they differed by 39%, with no sign wrong, in the 14 that gave a value. Most of the measurements are of films or were read off figures, and three doubtful ones were left out. Other studies of three of our worst misses, which we looked for only afterwards, differ from those used by up to tenfold and lie nearer to ours, so these figures may overstate our errors up to twofold."], "members": [{"member": "YAl (Cmcm)"}, {"member": "YSi (Cmcm)", "note": "In HSE06 the program warned of a possible lower state, with a gap or unpaired spins, though true metals can get that warning too. None was searched for. In r²SCAN its ρλ differs 7.2-fold between directions, so a polycrystal's Hall coefficient can lie far from this mean.", "r²SCAN": 4.41, "PBEsol": 3.58, "RPBE": 4.1}, {"member": "YGe (Cmcm)", "note": "In HSE06 the program warned of a possible lower state, with a gap or unpaired spins, though true metals can get that warning too. None was searched for. In r²SCAN its ρλ differs 8.5-fold between directions, so a polycrystal's Hall coefficient can lie far from this mean.", "r²SCAN": 4.99, "PBEsol": 5.31, "RPBE": 4.11}, {"member": "YPd (Cmcm)", "note": "In HSE06 the program warned of a possible lower state, with a gap or unpaired spins, though true metals can get that warning too. None was searched for. In r²SCAN its ρλ differs 2.6-fold between directions, so a polycrystal's Hall coefficient can lie far from this mean. With the phonons' scattering, the methods disagree on the mean Hall coefficient's sign.", "r²SCAN": -0.458, "PBEsol": 0.092, "RPBE": -0.363}, {"member": "YAu (Cmcm)", "note": "In HSE06 the program warned of a possible lower state, with a gap or unpaired spins, though true metals can get that warning too. None was searched for. With the phonons' scattering, the methods disagree on the mean Hall coefficient's sign.", "r²SCAN": -0.12, "PBEsol": -0.103, "RPBE": 0.28}]}, {"quantity": "the transverse magnetoresistance at 295 K, in 10 T and for a path of 10 nm, in %", "methods_and_checks": ["Plane-wave PAW DFT, on perfect crystals at zero pressure, some of which may really be disordered, or stable only at another pressure or temperature. The main method is r²SCAN. Every method takes the main one's 0 K lattice. The transport is semiclassical, and the scattering isn't calculated: all states are assumed to have equal paths. It's a mean over three axes at right angles, and has no lab check."], "members": [{"member": "YAl (Cmcm)"}, {"member": "YSi (Cmcm)", "note": "In HSE06 the program warned of a possible lower state, with a gap or unpaired spins, though true metals can get that warning too. None was searched for.", "r²SCAN": 0.64, "PBEsol": 0.64, "LAK": 0.64, "HSE06": 0.63, "r²SCAN with spin–orbit coupling": 0.78}, {"member": "YGe (Cmcm)", "note": "In HSE06 the program warned of a possible lower state, with a gap or unpaired spins, though true metals can get that warning too. None was searched for.", "r²SCAN": 0.75, "PBEsol": 1.0, "LAK": 0.64, "HSE06": 0.68, "r²SCAN with spin–orbit coupling": 0.84}, {"member": "YPd (Cmcm)", "note": "In HSE06 the program warned of a possible lower state, with a gap or unpaired spins, though true metals can get that warning too. None was searched for.", "r²SCAN": 0.6, "PBEsol": 0.63, "LAK": 0.61, "HSE06": 0.55, "r²SCAN with spin–orbit coupling": 0.96}, {"member": "YAu (Cmcm)", "note": "In HSE06 the program warned of a possible lower state, with a gap or unpaired spins, though true metals can get that warning too. None was searched for.", "r²SCAN": 1.6, "PBEsol": 1.6, "LAK": 1.6, "HSE06": 1.5, "r²SCAN with spin–orbit coupling": 0.99}]}]}